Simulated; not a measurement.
{"formula": "KAu4Sn6", "space_group": "Fddd", "property": "Bader charges", "method": {"name": "r²SCAN, with Bader's analysis of the density", "program": "our DFT code", "known_error": "In our tests on over 100 crystals, our DFT code's and VASP's mean charges of an element differed by 0.01 e in the median, and by about 0.3 e at most, in perchlorates, where our DFT code's match a calculation with all the electrons."}, "notes": ["A Bader charge is not an oxidation state: in a salt it's usually smaller, and in an alloy it also counts how the atoms share the space.", "Our own script averages the atoms' charges, and gives any maximum of the density on a bond between two like atoms of a non-metal or metalloid to those atoms.", "Electrons between the atoms, as in an electride, count as an atom's unless the density has a maximum there.", "The values leave out spin–orbit coupling."], "values": {"mean_charges_e": {"K": 0.77, "Au": -0.89, "Sn": 0.46}, "mean_basin_volumes_Å3": {"K": 19.9, "Au": 26.2, "Sn": 24.4}}, "structure": {"origin_choice": 2, "cell": {"a": 8.818, "b": 10.097, "c": 24.395}, "sites": [["K", "8a", 0.125, 0.125, 0.125], ["Au", "16g", 0.125, 0.125, 0.3182], ["Au", "16g", 0.125, 0.125, 0.4383], ["Sn", "16f", 0.125, 0.4784, 0.125], ["Sn", "32h", 0.1224, 0.3732, 0.2589]], "relaxed_in": "r²SCAN", "starting_structure": "a measured one from the Crystallography Open Database"}, "ground_state": {"method": "r²SCAN", "program": "our DFT code", "energy_above_hull_meV_per_atom": 0, "magnetic_order": "none"}, "run_times": {"this_property": ["Our DFT code, r²SCAN single point with Bader charges (22 atoms, 189 k-points): 45 s on 16 vCPUs (Intel Xeon)."]}}